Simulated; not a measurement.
{"formula": "CdAlAsSe", "space_group": "R3m", "property": "point defect", "of": {"defect": "Si on Al's site"}, "method": {"name": "DD-RSH-CAM supercell at one k-point, with the atoms held where r²SCAN+rVV10 left them after a search in PBEsol, and corrected for its size", "program": "VASP 6.6.1, with our DFT code for the band gap and the permittivities, and pydefect 0.10.1 for the correction", "known_error": "Seventeen donors' levels were 0.19 eV from measured ones on average, but the six deeper than 0.1 eV were 0.4 off and the worst 1.7."}, "notes": ["Charges from +1 to −1 were calculated, in a supercell of 48 atoms whose images lie 11.0 Å apart. There, at one mean-value k-point, away from Γ, VASP relaxed ten defect structures with PBEsol, and then, with r²SCAN+rVV10, the best at each charge that the defect held. A relaxation stops, often at its first step in the second functional, once it is predicted to gain under 4 meV more in the first or 8 meV in the second, and that gain is counted. One that runs out of steps may have up to 50 meV left. The size correction (after Kumagai and Oba) uses a static permittivity of 10.0 to 10.5 by axis.", "Only the nearest neighbours are listed, so longer bonds may be left out.", "A shallow level's depth isn't the hybrid's own, since the model takes its mass and permittivity from the study in r²SCAN.", "The remaining notes are on the crystal's structure and ground state.", "The gap in r²SCAN+rVV10 is typically 20 to 30% too narrow, by our tests."], "values": {"host_band_gap_eV": 2.34, "stable_charges": [1, 0], "transition_levels": [{"charges": "+1/0", "above_valence_band_eV": 2.32, "below_conduction_band_eV": 0.02, "kind": "shallow donor"}]}, "structure": {"cell": {"a": 4.104, "c": 20.663}, "sites": [["Cd", "3a", 0, 0, 0], ["Al", "3a", 0, 0, 0.4935], ["As", "3a", 0, 0, 0.1254], ["Se", "3a", 0, 0, 0.6105]], "relaxed_in": "r²SCAN+rVV10", "starting_structure": "a calculated one, made by putting other elements into a structure from the Materials Project or the Crystallography Open Database and relaxing it with the learned potential PET-OMat"}, "ground_state": {"method": "r²SCAN+rVV10", "program": "our DFT code", "energy_above_hull_meV_per_atom": 11, "magnetic_order": "none"}, "notes_on_the_results": {"notes": ["VASP then ran DD-RSH-CAM on three of the defect's structures and on the perfect cell, with the atoms held. Those are the states that were stable in r²SCAN or might become so, and the hybrid hasn't tested any other charge. The valence-band top is the perfect cell's highest level, moved by r²SCAN's step from its k-point to the true top, and the gap of 2.3 eV is DD-RSH-CAM's by our DFT code. DD-RSH-CAM's share of exact exchange falls from 100% at short range to 14% at long range, which is the inverse of the crystal's electronic permittivity, and is half way between at 0.4 Å.", "As the Fermi level rises through the gap, the defect's charge goes from +1 to 0. (+1/0) is shallow: no deeper state of its electron was found, and a hydrogen-like model with a calculated band mass of 0.13 free-electron masses binds it by roughly 0.017 eV. No negative state was found to be stable in the gap (though the crossing (+1/−1) lies only 0.09 eV inside the conduction band).", "Counting from the valence-band top, the study from r²SCAN+rVV10's energies, in HSE06's gap of 2.0 eV, has (+1/0) shallow, about 0.017 eV from the conduction-band bottom by a hydrogen-like model.", "At a charge of +1, it has 1 Se at 2.33 Å and 3 As at 2.41 Å, where Al had 1 Se at 2.42 Å and 3 As at 2.48 Å."]}, "run_times": {"this_property": ["Our DFT code, r²SCAN DFPT permittivity and Born charges with their ground state (4 atoms, 196 k-points, 9×9×9 k-mesh for the density and further k-points of its own for the field's response): 51 s on 4 vCPUs (AMD EPYC).", "Our DFT code, RPA@r²SCAN dielectric matrix at one q-point with its ground state (4 atoms, 4 k-points, 902 empty bands, 150 eV screening cutoff): 7 s on 16 vCPUs (AMD EPYC).", "Our DFT code, DD-RSH-CAM single point (4 atoms, 108 k-points): 17 s on 16 vCPUs (AMD EPYC).", "Our DFT code, r²SCAN single point, 2 runs (4 atoms): 6 s (108 k-points) and 7 s (400 k-points) on 4 vCPUs (Intel Xeon 6975P-C).", "Our DFT code, r²SCAN single point with band energies, 3 runs (4 atoms): from 4 s (108 k-points, bands at 3 k-points) to 10 s (108 k-points, bands at 68 k-points) on 4 vCPUs, summing to 21 s.", "Our DFT code, HSE06 single point (4 atoms, 108 k-points): 13 s on 16 vCPUs (AMD EPYC).", "Our DFT code, r²SCAN DFPT Γ-point phonons, permittivity and Born charges with their ground state (4 atoms, 196 k-points, 9×9×9 k-mesh for the density and further k-points of its own for the field's response): 78 s on 4 vCPUs (AMD EPYC).", "pydefect, finite-size charge corrections, 12 runs: 2 to 3 s each on 4 vCPUs, summing to 27 s.", "Its runs, timed or not, include those on the perfect crystal, and the semilocal search for the defect's structures."]}}